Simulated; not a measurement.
{"formula": "Hf3VRh2", "space_group": "P4/mmm", "property": "Bader charges", "method": {"name": "r²SCAN, with Bader's analysis of the density", "program": "our DFT code", "known_error": "In our tests on over 100 crystals, our DFT code's and VASP's mean charges of an element differed by 0.01 e in the median, and by about 0.3 e at most, in perchlorates, where our DFT code's match a calculation with all the electrons."}, "notes": ["Sites are numbered by element in the order of the structure's list, and are given only where an element's atoms differ by 0.05 e or more.", "A range is over the atoms of one site, which the magnetic order or its distortion makes unlike.", "A Bader charge is not an oxidation state: in a salt it's usually smaller, and in an alloy it also counts how the atoms share the space.", "Our own script averages the atoms' charges, and gives any maximum of the density on a bond between two like atoms of a non-metal or metalloid to those atoms.", "Electrons between the atoms, as in an electride, count as an atom's unless the density has a maximum there.", "The values leave out spin–orbit coupling.", "The remaining notes are on the crystal's structure and ground state.", "A non-collinear magnetic order, of which none was calculated, may be lower.", "r²SCAN can give a metal moments that are too large, or that the real one lacks, and can choose the wrong order."], "caution": "The crystal's structure or ground state is in some doubt; see the notes after the results.", "structure": {"cell": {"a": 3.3, "c": 9.654}, "sites": [["Hf", "1a", 0, 0, 0], ["Hf", "2g", 0, 0, 0.3289], ["V", "1d", 0.5, 0.5, 0.5], ["Rh", "2h", 0.5, 0.5, 0.1606]], "relaxed_in": "r²SCAN", "starting_structure": "a calculated one from the Alexandria database"}, "values": {"mean_charges_e": {"Hf": 1.25, "V": -0.38, "Rh": -1.69}, "charges_of_unlike_sites_e": {"Hf1": 1.63, "Hf2": {"from": 1.03, "to": 1.1}}, "mean_basin_volumes_Å3": {"Hf": 14.9, "V": 17.0, "Rh": 21.7}}, "ground_state": {"method": "r²SCAN", "program": "our DFT code", "energy_above_hull_meV_per_atom": 14, "magnetic_order": "antiferromagnetic"}, "notes_on_the_results": {"notes": ["The remaining notes are on the crystal's structure and ground state.", "In its magnetic order, a distortion strains the crystal by up to 1.1% and shifts atoms by up to 0.02 Å, which is averaged out in the structure that is given."]}, "run_times": {"this_property": ["Our DFT code, r²SCAN single point with Bader charges (24 atoms, 256 k-points, spin-polarised): 2.4 min on 16 vCPUs (AMD EPYC)."]}}